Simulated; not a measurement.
{"formula": "Fe15Rh", "space_group": "Pm-3m", "property": "magnetocrystalline anisotropy and orbital moments", "method": {"name": "r²SCAN with spin–orbit coupling, by second variation with a local stand-in for r²SCAN's exchange–correlation kernel in the spins' response", "program": "dft", "known_error": "We haven't tested its orbital moments against measurements."}, "notes": ["Orbital moments are means over a site's atoms, within atomic spheres, in second variation, and positive where parallel to the atom's spin.", "The finest k-mesh has 256 points, with 111 empty bands and a smearing of 0.1 eV.", "An element's sites are numbered as they come in the structure.", "The remaining notes are on the crystal's structure and ground state.", "r²SCAN puts the magnetic metals Cr, Fe and Co too low in energy beside many of their compounds, so one that has been made can seem unstable, most of all where that element is among its competing phases.", "r²SCAN can give a metal moments that are too large, or that the real one lacks, and can choose the wrong order."], "caution": "The crystal's structure or ground state is in some doubt; see the notes after the results.", "values": {"anisotropy_constant_MJ_per_m3": null, "spin_magnetisation_T": 2.49, "orbital_moments_μB": {"spins along a": {"Fe1": 0.038, "Fe2": 0.042, "Fe3": 0.037, "Fe4": 0.041, "Rh": 0.038}}}, "structure": {"cell": {"a": 5.758}, "sites": [["Fe", "1a", 0, 0, 0], ["Fe", "3c", 0, 0.5, 0.5], ["Fe", "3d", 0.5, 0, 0], ["Fe", "8g", 0.2473, 0.2473, 0.2473], ["Rh", "1b", 0.5, 0.5, 0.5]], "relaxed_in": "r²SCAN", "starting_structure": "a guess, made by putting other elements into another crystal's structure, and relaxing or resizing it with learned potentials"}, "ground_state": {"method": "r²SCAN", "program": "dft", "energy_above_hull_meV_per_atom": 3, "magnetic_order": "ferromagnetic"}, "notes_on_the_results": {"notes": ["Spin–orbit coupling is added to the collinear state by second variation. In r²SCAN the spin moments within atomic spheres are Fe1 2.70, Fe2 2.78, Fe3 2.79, Fe4 2.86, Rh 0.85 μB.", "The crystal and its order are cubic, so to second order in the coupling no direction is favoured. The fourth-order constant that is left isn't calculated. In a metal it is usually some hundredths of a MJ/m³, but can be much more where an atom has a large orbital moment.", "The remaining notes are on the crystal's structure and ground state.", "The ground state leaves out spin–orbit coupling, which is strong on Rh, and can change or remove the moments, and with them the order and any gap."]}, "run_times": {"this_property": ["r²SCAN single point with force-theorem magnetic anisotropy (16 atoms, 256 k-points, spin-polarised): 24 s on 16 vCPUs (AMD EPYC)."]}}